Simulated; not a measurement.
{"formula": "TbAsO4", "space_group": "I4_1/amd", "property": "orbital make-up of the electronic states", "method": {"name": "r²SCAN, with Löwdin's projections of the states", "program": "our DFT code", "known_error": "In our tests on 61 crystals, our DFT code and VASP agreed within 0.05 eV on a centre and 1 point on a share nine times in ten, but another choice of orbitals often changes a share by 10 to 60% of itself, and typically moves a centre by 0.1 eV, or by 0.3 for an early metal's d and 0.7 for a metal's p."}, "notes": ["Our DFT code projects the states on free atoms' orbitals, made orthogonal by Löwdin's method, and our own script averages over energy, so counts and shares are approximate.", "A shell's centre is the mean energy of the middle 80% of its filled states, over all its element's atoms, and its marks are the means around their 10% and 90% points. Its count includes its share of the bonds, so a formally empty shell has one too.", "What a shell has below the lowest energy that is counted, as in the 2s bands of N, O and F, is left out, so its count can be short.", "Energies are from the valence-band top, and states are counted down to −12 eV, or −17 for As 4s. A shell may have gaps between its marks, so its centre is a mean and needn't be a level. Weight in a distant band can pull a mark far out, and the centre too.", "The shares of the highest filled and the lowest empty state are means over any states that are degenerate with them. Those within 0.3 eV can differ, since a flatter band nearby can outweigh that state.", "The d shell of Tb is wide enough to take in part of the neighbours' states, so its weight in the filled states can be too high.", "The remaining notes are on the crystal's structure and ground state.", "Tb is calculated as trivalent, with its 4f electrons held in the core, so their moment and levels are left out. Its PAW file is pslibrary's, regenerated with an added f projector that was set by agreement with VASP.", "Tb's filled 4f level can really lie above the anions' bands, and narrow the gap greatly.", "The gap in r²SCAN is usually too narrow, unless a real 4f level lies inside it."], "caution": "Some of these results are doubtful; see the notes after them.", "structure": {"origin_choice": 2, "cell": {"a": 7.093, "c": 6.308}, "sites": [["Tb", "4a", 0, 0.75, 0.125], ["As", "4b", 0, 0.25, 0.375], ["O", "16h", 0, 0.069, 0.2015]], "relaxed_in": "r²SCAN", "starting_structure": "a measured one from the Crystallography Open Database"}, "values": {"filled_shells": {"Tb 5d": {"electrons_per_atom": 1.1, "centre_eV": -2.7, "lower_mark_eV": -5.5, "upper_mark_eV": -0.9}, "As 4s": {"electrons_per_atom": 0.5, "centre_eV": -7.83, "lower_mark_eV": -8.2, "upper_mark_eV": -7.3}, "As 4p": {"electrons_per_atom": 1.2, "centre_eV": -4.34, "lower_mark_eV": -4.9, "upper_mark_eV": -3.0}, "O 2p": {"electrons_per_atom": 4.9, "centre_eV": -1.95, "lower_mark_eV": -5.1, "upper_mark_eV": -0.4}}, "shares_within_0.3_eV_of_the_valence_band_top_percent": {"O 2p": 98, "Tb 5d": 1, "the rest": 1}, "shares_within_0.3_eV_of_the_conduction_band_bottom_percent": {"As 4s": 28, "O 2p": 19, "Tb 5d": 6, "the rest": 47}, "shares_of_the_highest_filled_state_percent": {"O 2p": 99, "the rest": 1}, "shares_of_the_lowest_empty_state_percent": {"As 4s": 27, "O 2p": 17, "Tb 5d": 6, "the rest": 50}}, "ground_state": {"method": "r²SCAN", "program": "our DFT code", "energy_above_hull_meV_per_atom": 0, "magnetic_order_without_4f_moments": "none"}, "notes_on_the_results": {"notes": ["The rest of the states lies in shells that aren't named, such as most elements' outer s, or in no orbital, as between the atoms. At the conduction-band bottom it is so large that the named shells are a poor description. Most metals' empty p shells aren't projected on, so their neighbours' counts and shares take in part of that weight.", "The remaining notes are on the crystal's structure and ground state.", "Learned potentials relaxed some other structures of this formula and put them higher, and DFT didn't calculate them, so one may still be lower."]}, "run_times": {"this_property": ["Our DFT code, r²SCAN single point with density of states (12 atoms, 6×6×6 k-mesh, 12×12×12 k-mesh for the density of states): 9 s on 16 vCPUs (AMD EPYC)."]}}